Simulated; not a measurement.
{"step": "TiCl* + H* → Ti* + HCl*", "face": "γ-TiAl(110)", "about": "Part of a network of reactions for the thermal atomic layer deposition of TiAl on itself. The slab was cut from the crystal at rev-vdW-DF2's lattice (a = 2.808, c = 4.064 Å), and is 8.4 Å thick, with its lowest 57% of atoms held and Al outermost. Its indices are those of the usual four-atom cell, whose a is √2 times that one. In rev-vdW-DF2 it had the lowest surface energy, by only 1 to 3%, of 8 endings of 5 low-index faces that aren't polar, each in its smallest cell, at chemical potentials midway between those of the film's equilibria with its two neighbouring solids. In rev-vdW-DF2's tests of this slab with Cl, CO and an adatom, a finer k-mesh than the energies' moved an energy of adsorption by up to 0.02 eV (1.3%), a wider cell (where the site was the same) by 0.02 eV (1.4%), and more held layers by 0.09 eV (6.0%), where the percentages are of those energies' mean size. The film is taken to be this form of the crystal, though it may grow in another, or be amorphous. The clean slab has no moment in rev-vdW-DF2, but r²SCAN+rVV10 has a magnetic state that is 5 meV an atom lower, which isn't used.", "method": "Plane-wave PAW DFT in our DFT code. rev-vdW-DF2 made the structures and vibrations, from starts that learned potentials proposed, and r²SCAN+rVV10, optB88-vdW and RPBE are single points on those structures. optB88-vdW is close kin to rev-vdW-DF2, so their agreement shows little, and RPBE has no dispersion, so it binds large fragments too weakly. A star marks what is adsorbed. Each fragment is alone in its cell on a clean face, where a film that grows is crowded and rough. Energies are electronic, with no zero-point energy unless they say so. The slab is Al48Ti36, with its lowest 48 atoms held, in a cell of 1.37 nm² by 25 Å, with a dipole correction. Its k-mesh is 2×2 shifted for structures and 3×3 for energies, which are extrapolated from a Gaussian smearing of 0.2 eV. Each energy had a search for lower electronic states. rev-vdW-DF2's also tested for a magnet, and the other methods have spin only where it found one. Wavenumbers are with the slab held still, so by the reduced mass the stretch of a bond to one of its atoms is too low, by up to about half where that atom is much the lighter. Reactants and products are each at their lowest found, and apart, from runs that aren't among those timed here. Atoms count as bonded within 1.22 times the sum of their covalent radii plus 0.1 Å, and hollows of different stacking aren't told apart.", "search": "The learned potential PET-MAD began 18 scans and 40 guesses with the bonds half made, and refined the lowest, which it also tried at 24 other places. Another learned potential climbed from 32 copies of the lowest tops. DFT tried 2 of the lowest paths, and a lower one may exist. Moves between sites and conformers are taken to be faster than the step. One calculator jumped between all these structures, which is the likely cause of any warning on its trajectory's energy.", "known_errors": ["Against 15 barriers of small molecules on Ru, Rh, Ir and NiAl, derived from measurements (three are those of functionals that match molecular beams, one of them RPBE), the mean absolute error was 0.41 eV (46% of the mean size) in rev-vdW-DF2, 0.50 (55%) in r²SCAN+rVV10, 0.35 (39%) in optB88-vdW and 0.16 (18%) in RPBE. On average rev-vdW-DF2 put the 7 from the gas 0.56 eV (77%) too low, the 5 splittings on the surface 0.29 eV (31%) too low and the 3 recombinations 0.28 eV (22%) too high. In rev-vdW-DF2, 29 differences between them of over 0.2 eV (0.87 on average) were 58% off, and 86% had the right sign. So rev-vdW-DF2 missed our pass mark (0.2 eV and 25%, with differences under 50% off and 85% right in sign). RPBE met it. Trends between faces are barely tested. No measured case had a halogen, a precursor or a large ligand, or was on Mo or a silicide.", "In all 26 whole reactions that were checked against tabulated enthalpies (of metal halides, carbonyls and RuO₄), all four methods put the way from the gaseous precursor to the film too far uphill, by a mean 1.6 to 1.9 eV a molecule (47% to 57% of the mean size). Their spread doesn't show this error, and how it's shared among the steps is unknown.", "A random 162 steps were searched again on PET-MAD alone, about three times as hard and from another seed. In rev-vdW-DF2 its top was over 0.1 eV lower (about 14% of a typical barrier) in 24, and that much higher in 11. Only 10 of the lower ones were converged saddles that lead to the products, and those were at most 0.5 eV lower.", "As a test of the program alone, VASP made r²SCAN+rVV10 single points on the same structures for 1099 steps of smaller fragments without spin. Its barriers differed from our DFT code's by a mean 0.004 eV (0.6% of their mean size), and by at most 0.03."], "outcome": "The top is a saddle that was converged on DFT's forces, with a negative curvature along its mode. DFT relaxations from its two sides gave the structures before and after it. Those could stop at 0.05 eV/Å, so either may be a shelf and no true minimum.", "top_above_the_reactants_eV": {"rev-vdW-DF2": 2.51, "r²SCAN+rVV10": 2.71, "optB88-vdW": 2.56, "RPBE": 2.37, "range": "0.34 eV, 13% of their mean size (0.20 eV without RPBE)"}, "reaction_energy_eV": {"rev-vdW-DF2": 2.53, "r²SCAN+rVV10": 2.76, "optB88-vdW": 2.58, "RPBE": 2.42, "range": "0.34 eV, 13% of their mean size (0.23 eV without RPBE)", "signs": "agree"}, "rates": {"about": "By transition-state theory, at kT/h over the highest in free energy of the top and the two sides, with no tunnelling, diffusion or count of equivalent paths. Where two fragments meet, a constant is per site, and is to be multiplied by both coverages. The adsorbate's atoms vibrate harmonically on a rigid slab, with imaginary modes and those under 50 cm⁻¹ raised to that, which understates the entropy of what is loosely bound.", "°C": [200, 300, 400], "forward": {"rev-vdW-DF2_zero_point_change_to_the_top_eV": -0.02, "rev-vdW-DF2_prefactor_over_the_top_at_300_°C_per_s": "2.0e+13", "log10_rate_constant_per_s": {"rev-vdW-DF2": [-13.3, -8.6, -5.3], "r²SCAN+rVV10": [-15.4, -10.3, -6.8], "optB88-vdW": [-13.8, -9.0, -5.6], "RPBE": [-11.8, -7.3, -4.2], "range": [3.6, 3.0, 2.6], "range_without_RPBE": [2.1, 1.7, 1.5]}}, "backward": {"rev-vdW-DF2_zero_point_change_to_the_top_eV": -0.01, "rev-vdW-DF2_prefactor_over_the_top_at_300_°C_per_s": "2.2e+12", "log10_rate_constant_per_s": {"rev-vdW-DF2": [12.6, 12.6, 12.6], "r²SCAN+rVV10": [12.9, 12.8, 12.8], "optB88-vdW": [12.6, 12.6, 12.6], "RPBE": [13.0, 12.9, 12.8], "range": [0.4, 0.3, 0.2], "range_without_RPBE": [0.3, 0.2, 0.2]}}}, "in_rev-vdW-DF2": {"apart": {"TiCl*": "Ti to 4 Al and 1 Ti", "H*": "H to 1 Al and 2 Ti", "Ti*": "Ti to 4 Al and 1 Ti", "HCl*": "no bond to the slab"}, "along_the_path": {"before": {"eV_against_the_top_on_the_structures_mesh": -2.53, "parting_Ti1–Cl2_Å": 2.34, "forming_Cl2–H3_Å": 3.85, "bonded": "Ti to 4 Al and 1 Ti; Cl to 1 Al; H to 1 Al"}, "top": {"eV_against_the_top_on_the_structures_mesh": 0.0, "parting_Ti1–Cl2_Å": 4.1, "forming_Cl2–H3_Å": 1.32, "bonded": "Ti to 4 Al and 1 Ti"}, "after": {"eV_against_the_top_on_the_structures_mesh": 0.0, "parting_Ti1–Cl2_Å": 4.51, "forming_Cl2–H3_Å": 1.32, "bonded": "Ti to 4 Al and 1 Ti"}}, "at_the_top": {"bonds_to_the_slab_Å": {"Ti1–Ti(s)": [2.46], "Ti1–Al(s)": [2.74, 2.75, 2.75, 2.75]}, "own_bonds_Å": {"Cl2–H3": 1.32}, "bader_charge_e": 0.43, "bader_charges_e": {"Ti1": 0.54, "Cl2": -0.36, "H3": 0.25}, "work_function_eV": {"clean": 4.29, "with_it": 4.26}, "d_band_centre_of_the_bonded_atoms_when_clean_eV": 1.13, "moment_of_the_cell_μB": 0.58, "largest_move_of_a_slab_atom_Å": 0.1, "wavenumbers_cm-1": "22i 21 58 127 181 185 192 230 2470", "structure_Å": "Ti1 0.00 0.00 1.05; Cl2 -3.37 0.04 3.38; H3 -3.52 0.03 2.07; Ti(s) 0.01 0.00 -1.41; Al(s) 2.14 1.40 0.02; Al(s) -2.11 1.41 0.00; Al(s) 2.14 -1.39 0.03; Al(s) -2.11 -1.40 0.00"}}, "notes": ["In r²SCAN+rVV10, RPBE the top lies below the reactants or the products, so the barrier is only the rise to the higher of those."], "doubts": ["Some of these results are doubtful; see the notes after them."], "notes_on_the_results": {"doubts": ["TiCl* has a moment, but r²SCAN+rVV10 would make the whole slab a magnet. So that method ran without spin, and its energy includes rev-vdW-DF2's change with spin, of -0.03 eV.", "Ti* has a moment, but r²SCAN+rVV10 would make the whole slab a magnet. So that method ran without spin, and its energy includes rev-vdW-DF2's change with spin, of -0.03 eV.", "The top has a moment, but r²SCAN+rVV10 would make the whole slab a magnet. So that method ran without spin, and its energy includes rev-vdW-DF2's change with spin, of -0.04 eV."]}, "run_times": ["a search for a fragment's poses with the learned potential PET-MAD (86 atoms): 164 s on 16 vCPUs (Intel Xeon).", "a search for a step's saddles with the learned potential PET-MAD (87 atoms): 1,434 s on 16 vCPUs (AMD EPYC).", "rev-vdW-DF2 search for a saddle and its ends in our DFT code, with the learned potential PET-MAD choosing the steps (87 atoms): 3,840 s on 16 vCPUs (Intel Xeon).", "rev-vdW-DF2 relaxation of a slab in our DFT code (84 atoms): 24 s on 16 vCPUs (AMD EPYC).", "rev-vdW-DF2 single point on a slab in our DFT code, with a search for lower electronic states, 4 runs (84 to 87 atoms): 22 to 260 s each on 16 vCPUs (AMD EPYC, Intel Xeon).", "r²SCAN+rVV10 single point on a slab in our DFT code, with a search for lower electronic states, 2 runs (84 to 87 atoms): 85 to 144 s each on 16 vCPUs (AMD EPYC).", "optB88-vdW single point on a slab in our DFT code, with a search for lower electronic states, 2 runs (84 to 87 atoms): 35 to 476 s each on 16 vCPUs (AMD EPYC, Intel Xeon).", "RPBE single point on a slab in our DFT code, with a search for lower electronic states, 2 runs (84 to 87 atoms): 26 to 2,229 s each on 16 vCPUs (AMD EPYC, Intel Xeon).", "searches for saddles and their ends with a learned potential, and not DFT (87 atoms): 42 s on one shared H100.", "rev-vdW-DF2 force constants of an adsorbate by finite differences in our DFT code (87 atoms): 1,226 s on 16 vCPUs (Intel Xeon)."]}